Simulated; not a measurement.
{"formula": "MgTiPd14", "space_group": "P4/mmm", "property": "electric field gradients and quadrupole couplings", "method": {"name": "r²SCAN", "program": "our DFT code", "known_error": "In our tests on 74 crystals, 83 quadrupole couplings of various elements lay typically 10% from the measured ones, and within 25% four times in five, though small ones can be far off."}, "notes": ["The gradients are for atoms at rest. Vzz is the tensor's principal value of largest size. A coupling is the size of eQVzz/h, for the isotope's tabulated quadrupole moment Q (Stone, IAEA, INDC(NDS)-0833, 2021). A site's number counts its element's sites in the structure's order."], "caution": "Some of these results are doubtful; see the notes after them.", "structure": {"cell": {"a": 5.538, "c": 7.794}, "sites": [["Mg", "1a", 0, 0, 0], ["Ti", "1c", 0.5, 0.5, 0], ["Pd", "1b", 0, 0, 0.5], ["Pd", "1d", 0.5, 0.5, 0.5], ["Pd", "2e", 0, 0.5, 0.5], ["Pd", "2f", 0, 0.5, 0], ["Pd", "8r", 0.2529, 0.2529, 0.245]], "relaxed_in": "r²SCAN", "starting_structure": "a calculated one from the Alexandria database"}, "values": {"sites": {"Mg": {"Vzz_1e21_V_per_m2": -0.04}, "Ti": {"Vzz_1e21_V_per_m2": -1.02, "asymmetry": 0.0, "Vzz_axis": "along c", "isotope": "49Ti", "quadrupole_coupling_size_MHz": 6.11, "highest_NQR_line_MHz": 1.31}, "Pd1": {"Vzz_1e21_V_per_m2": -3.45, "asymmetry": 0.0, "isotope": "105Pd", "quadrupole_coupling_size_MHz": 55.1, "highest_NQR_line_MHz": 16.5}, "Pd2": {"Vzz_1e21_V_per_m2": -2.16, "asymmetry": 0.0, "isotope": "105Pd", "quadrupole_coupling_size_MHz": 34.4, "highest_NQR_line_MHz": 10.3}, "Pd3": {"Vzz_1e21_V_per_m2": -1.12, "asymmetry": 0.34, "isotope": "105Pd", "quadrupole_coupling_size_MHz": 17.8, "highest_NQR_line_MHz": 5.24}, "Pd4": {"Vzz_1e21_V_per_m2": 5.34, "asymmetry": 0.69, "isotope": "105Pd", "quadrupole_coupling_size_MHz": 85.2, "highest_NQR_line_MHz": 23.7}, "Pd5": {"Vzz_1e21_V_per_m2": 3.45, "asymmetry": 0.46, "isotope": "105Pd", "quadrupole_coupling_size_MHz": 55.0, "highest_NQR_line_MHz": 15.9}}}, "ground_state": {"method": "r²SCAN", "program": "our DFT code", "energy_above_hull_meV_per_atom": 23, "magnetic_order": "none"}, "notes_on_the_results": {"notes": ["The gradient at Pd1, Pd2, Pd3, Pd4 and Pd5 is what is left of large parts that cancel. In our repeats of gradients over 0.3 × 10²¹ V/m² that passed our other checks, our DFT code's and VASP's sizes differed by over a quarter at 3 of 36 sites of Pd and 12 of 55 of Pt.", "At Mg, Pd1, Pd2, Pd3, Pd4 and Pd5, a coarser mesh of k-points may change the gradient by up to a quarter, or by 0.04 × 10²¹ V/m² where it is small.", "At Mg the asymmetry comes out as 0.00, and 25Mg's coupling and highest NQR line as 0.189 and 0.057 MHz. Only Vzz is given as a value, and it shows only that the gradient is near zero, since in a metal so small a one may be mostly the k-mesh's noise."]}, "run_times": {"this_property": ["Our DFT code, r²SCAN single point with electric field gradients (16 atoms, 768 k-points): 23 s on 16 vCPUs (Intel Xeon).", "Our DFT code, r²SCAN single point with electric field gradients (16 atoms, 392 k-points): 64 s on 4 vCPUs (Intel Xeon).", "Together these used 10 vCPU-minutes."]}}